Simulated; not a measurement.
{"formula": "NiSiF6·6H2O", "space_group": "R-3", "property": "electric field gradients and quadrupole couplings", "method": {"name": "r²SCAN+U+rVV10 (U = 2.4 eV on Ni)", "program": "our DFT code", "known_error": "In our tests on 74 crystals, none a known magnet or with a U, 83 quadrupole couplings lay typically 10% from the measured ones, but small ones can be far off, and in four salts with nearly degenerate d orbitals Fe's Mössbauer splittings were mostly 1.6 to 3 times too large."}, "notes": ["The gradients are for atoms at rest. Vzz is the tensor's principal value of largest size. A coupling is the size of eQVzz/h, for the isotope's tabulated quadrupole moment Q (Stone, IAEA, INDC(NDS)-0833, 2021). A site's number counts its element's sites in the structure's order.", "The gradient at Ni is less sure than the known error says. In our repeats of gradients over 0.3 × 10²¹ V/m² that passed our other checks, our DFT code's and VASP's sizes differed by over a quarter at 17 of 48 sites of Ni and 12 of 44 of Ir, against 4% of all others.", "The gradients are those of the magnetic state, whose order, uneven filling of the orbitals or slight distortion can give a site a gradient or an asymmetry that the structure's symmetry forbids. Where it makes a site's atoms differ, the largest is given. An NQR line leaves out the hyperfine field of that order, which would split it.", "Our tests had no ²H. Where water or a CH₃, NH₃ or NH₄ group turns, a measured coupling is an average, and can be far smaller.", "The remaining notes are on the crystal's structure and ground state.", "In our tests on oxides of divalent Mn or Ni, the gap in r²SCAN with a U was mostly too narrow, by up to 1.8 eV.", "r²SCAN+U+rVV10 can choose the wrong magnetic order, or give one to a crystal that really has none."], "caution": "The crystal's structure or ground state is in some doubt; see the notes after the results.", "structure": {"cell": {"a": 9.08, "c": 9.293}, "sites": [["Ni", "3a", 0, 0, 0], ["H", "18f", 0.0339, 0.1926, 0.7771], ["H", "18f", 0.0373, 0.5579, 0.7891], ["Si", "3b", 0, 0, 0.5], ["O", "18f", 0.0028, 0.8148, 0.1237], ["F", "18f", 0.1211, 0.1714, 0.6051]], "relaxed_in": "r²SCAN+U+rVV10 (U = 2.4 eV on Ni)", "starting_structure": "a calculated one from the Alexandria database"}, "values": {"sites": {"Ni": {"Vzz_1e21_V_per_m2": -0.035, "asymmetry": 0.0, "isotope": "61Ni", "quadrupole_coupling_size_MHz": 0.137, "highest_NQR_line_MHz": 0.068}, "H1": {"Vzz_1e21_V_per_m2": 3.84, "asymmetry": 0.12, "isotope": "2H", "quadrupole_coupling_size_MHz": 0.265, "highest_NQR_line_MHz": 0.207}, "H2": {"Vzz_1e21_V_per_m2": 3.8, "asymmetry": 0.11, "isotope": "2H", "quadrupole_coupling_size_MHz": 0.263, "highest_NQR_line_MHz": 0.205}, "Si": {"Vzz_1e21_V_per_m2": 0.035, "asymmetry": 0.0}, "O": {"Vzz_1e21_V_per_m2": -14.3, "asymmetry": 0.71, "Vzz_axis": "at 84° to the line to its nearest atom, an H", "isotope": "17O", "quadrupole_coupling_size_MHz": 8.86, "highest_NQR_line_MHz": 2.46}, "F": {"Vzz_1e21_V_per_m2": 10.8, "asymmetry": 0.1}}}, "ground_state": {"method": "r²SCAN+U+rVV10", "program": "our DFT code", "energy_above_hull_meV_per_atom": 0, "magnetic_order": "ferromagnetic", "kind_of_order_is_decided_in_this_method": false}, "notes_on_the_results": {"notes": ["By Löwdin's projections, O's p orbital along the axis of Vzz holds 1.94 electrons, and the two across it 1.58 each on average. These counts move charge from anions to cations, so they compare only between sites with like neighbours, and to about 0.03 electron. In our tests such counts followed large changes of a gradient, but not always those of about 10%.", "The remaining notes are on the crystal's structure and ground state.", "The crystal's relaxation moved far from the starting structure.", "The magnetic order is undecided, since the lowest states are too close to rank with confidence."]}, "run_times": {"this_property": ["Our DFT code, r²SCAN+U+rVV10 single point with electric field gradients (26 atoms, 160 k-points, spin-polarised): 21 s on 16 vCPUs (Intel Xeon).", "Our DFT code, r²SCAN+U+rVV10 single point (26 atoms, 160 k-points, spin-polarised): 31 s on 16 vCPUs (Intel Xeon).", "Together these used 14 vCPU-minutes."]}}